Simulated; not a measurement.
{"formula": "La2Ir3Sb4", "space_group": "Pnma", "property": "surface energy and work function", "of": {"face": "(0 0 1)", "termination": "Sb (out of IrSb), with half a plane of La at 0.25 Å, Ir (out of IrSb) at 0.57 Å, Sb at 1.76 Å, La at 2.07 Å, IrSb2 at 2.41 Å, Ir at 2.65 Å, Ir at 3.41 Å, IrSb2 at 3.65 Å, La at 3.99 Å, Sb at 4.31 Å, IrSb at 5.51 Å, 2 La at 5.79 Å, IrSb at 6.08 Å and Sb at 7.28 Å beneath it as cut"}, "method": {"name": "r²SCAN on a slab", "program": "dft", "known_error": "In our r²SCAN tests, work functions were 0.2 eV too low on average and up to 0.7 (37 faces of 16 crystals), and five elements' mean surface energies within 21% of measurement; compounds' are untested."}, "notes": ["The surface stress is rough: in our test on one face of a metal, it went from 0.8 to 1.9 N/m with the mesh and the thickness.", "The cut isn't flat, but goes round some atoms.", "The slab is bare and stoichiometric. A learned potential (PET-OMat) chose its cut and starting positions, from which r²SCAN relaxed it. A reconstruction may have been missed, and no other thickness was tried.", "The values leave out spin–orbit coupling."], "caution": "Some of these results are doubtful; see the notes after them.", "structure": {"cell": {"a": 16.373, "b": 4.622, "c": 11.043}, "sites": [["La", "4c", 0.005, 0.25, 0.2483], ["La", "4c", 0.2497, 0.25, 0.0868], ["Ir", "4c", 0.0565, 0.25, 0.9657], ["Ir", "4c", 0.0916, 0.25, 0.5562], ["Ir", "4c", 0.3193, 0.25, 0.7773], ["Sb", "4c", 0.1517, 0.25, 0.7746], ["Sb", "4c", 0.2066, 0.25, 0.3846], ["Sb", "4c", 0.3963, 0.25, 0.5624], ["Sb", "4c", 0.4319, 0.25, 0.9493]], "relaxed_in": "r²SCAN", "starting_structure": "a calculated one from the Materials Project", "slab": {"atoms": 36, "thickness_A": 11.0, "surface_cell": {"a": 4.62, "b": 16.37, "gamma": 90.0}}}, "values": {"surface_energy_J_per_m2": 1.14, "work_function_eV": 4.09, "tensile_surface_stress_averaged_over_directions_N_per_m": 0.0, "outer_atoms_move_out_from_slab_middle_A": {"Sb": 0.03}}, "ground_state": {"method": "r²SCAN", "program": "dft", "energy_above_hull_meV_per_atom": 0, "magnetic_order": "none"}, "notes_on_the_results": {"notes": ["The final run, on a finer mesh than the relaxation's, leaves forces of up to 0.08 eV/Å, so the moves are rough.", "The cut breaks 13.2 La–Ir (3.23 to 3.46 Å), 13.2 La–Sb (3.36 to 3.87 Å) and 7.9 Ir–Sb (2.62 to 2.74 Å) bonds per nm², for the two new faces together.", "Another cut of this face gives 1.1 J/m², as the mean of its two sides."]}, "run_times": {"this_property": ["The learned potential PET-OMat, first guess at the structure, which DFT may not use (36 atoms): 14 s on 4 vCPUs (AMD EPYC).", "The learned potential PET-OMat, screening and relaxations of candidate slabs, 3 runs (at most 112 atoms): from 2.0 min (1 face) to 13 min (12 faces) on 16 vCPUs (AMD EPYC), summing to 17 min.", "r²SCAN relaxation in a fixed cell, 6 runs (cell with vacuum): from 66 s (36 atoms, 24 k-points, 7 steps) to 10 min (72 atoms, 16 k-points, 8 steps) on 16 vCPUs, summing to 22 min.", "r²SCAN single point, 9 runs: from 1.7 min (36 atoms, 60 k-points, cell with vacuum) to 5.2 min (72 atoms, 36 k-points, cell with vacuum) on 16 vCPUs (Intel Xeon), summing to 26 min.", "Together these used 17 vCPU-hours.", "These runs were for 6 cuts of its faces together."]}}